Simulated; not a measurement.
{"formula": "BaSrTa2O7", "space_group": "Immm", "property": "Bader charges", "method": {"name": "r²SCAN, with Bader's analysis of the density", "program": "our DFT code", "known_error": "In our tests on over 100 crystals, our DFT code's and VASP's mean charges of an element differed by 0.01 e in the median, and by about 0.3 e at most, in perchlorates, where our DFT code's match a calculation with all the electrons."}, "notes": ["Sites are numbered by element in the order of the structure's list, and are given only where an element's atoms differ by 0.05 e or more.", "A Bader charge is not an oxidation state: in a salt it's usually smaller, and in an alloy it also counts how the atoms share the space.", "Our own script averages the atoms' charges, and gives any maximum of the density on a bond between two like atoms of a non-metal or metalloid to those atoms.", "The values leave out spin–orbit coupling.", "The remaining notes are on the crystal's structure and ground state.", "The gap in r²SCAN is typically 20 to 30% too narrow, by our tests."], "values": {"mean_charges_e": {"Ba": 1.65, "Sr": 1.63, "Ta": 3.01, "O": -1.33}, "charges_of_unlike_sites_e": {"O1": -1.4, "O2": -1.32, "O3": -1.34, "O4": -1.34, "O5": -1.28}, "mean_basin_volumes_Å3": {"Ba": 25.1, "Sr": 15.3, "Ta": 9.1, "O": 14.3}}, "structure": {"cell": {"a": 3.993, "b": 7.838, "c": 20.297}, "sites": [["Ba", "4i", 0, 0, 0.2379], ["Sr", "2a", 0, 0, 0], ["Sr", "2d", 0.5, 0, 0.5], ["Ta", "8l", 0, 0.252, 0.3972], ["O", "4h", 0, 0.2129, 0.5], ["O", "4i", 0, 0, 0.3876], ["O", "4j", 0.5, 0, 0.0794], ["O", "8l", 0, 0.2464, 0.0924], ["O", "8l", 0, 0.2966, 0.3072]], "relaxed_in": "r²SCAN", "starting_structure": "a measured one from the Crystallography Open Database"}, "ground_state": {"method": "r²SCAN", "program": "our DFT code", "energy_above_hull_meV_per_atom": 0, "magnetic_order": "none"}, "run_times": {"this_property": ["Our DFT code, r²SCAN single point with Bader charges (22 atoms, 120 k-points): 22 s on 4 vCPUs (AMD EPYC)."]}}